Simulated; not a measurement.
{"material": "amorphous SiO₂/largely crystalline HfO₂ with an oxide layer of 50% La and 50% Ra", "family": "dipole layers between amorphous silica and largely crystalline hafnia", "design": {"dopant": "La", "codopant": "Ra", "share": 50}, "added_cations_1e14_per_cm2": {"La": 3.63, "Ra": 3.63}, "method": "Learned potentials made this structure. NEP89 quenched the two films, and PET-MAD relaxed them, and then, with every mass set to 25 u, melted the middle of the stack at 5000 K, held it at 3200 K for 4.5 ps, cooled it to 1400 K in 9 ps and then to 100 K, and relaxed it. r²SCAN at 500 eV (PAW, Γ point, dipole correction) then relaxed it for up to 12 steps, towards 0.12 eV/Å. Atoms tagged 0 stayed where the potentials put them, and those tagged 2 moved as one body. The undoped stacks' and crystalline oxides' values were calculated beforehand in the DFT code, with the same PAW files. A threshold shift is the vacuum step of a blank, which is the same stack with a layer of HfO₂, less this stack's.", "check_against_measurements": "This method missed its check: for six elements, differences between mean shifts were 0.32 V off, where 0.25 was allowed and predicting no change gives 0.44. That supports a large change's direction, and not its size. The other quantities are unchecked. No measured shift was compared for Ra.", "limits": "There is no silicon channel, gate metal or fixed charge, and the layer was put at the interface by hand. The potentials have no explicit long-range electrostatics. PET-MAD's energies favour large dipoles more than r²SCAN's do, so it probably exaggerates differences between layers. The slab's free faces can set its gap. The melt's height is fixed by an assumed volume for each oxide, which the added thickness mostly repeats.", "note": "This is one small glass. Its step scatters from glass to glass by 0.6 to 1.2 V, depending on the layer, so only the mean of many is a prediction. A state's shares are as the DFT code divides it among the atoms, and another division would give other shares.", "zero_of_the_shifts": "The blank only adds HfO₂ to HfO₂, which should shift nothing, yet its vacuum step lies 0.26 ± 0.05 V from that of the stack with no layer, for an unknown cause. So the zero of these shifts is unsure by about that much, and those from the blank were mostly more negative than the measured ones.", "threshold_shift_of_all_cells_V": {"mean": -1.103, "standard_error": 0.084, "cells": 127, "mean_from_the_stack_with_no_layer": -0.842}, "r2SCAN": {"vacuum_step_hafnia_less_silica_eV": -1.744, "slab_gap_eV": 3.651, "highest_filled_state_shares": {"O": 0.9, "Si": 0.0, "Hf": 0.01, "La": 0.05, "Ra": 0.03}, "lowest_empty_state_shares": {"O": 0.5, "Si": 0.0, "Hf": 0.42, "La": 0.01, "Ra": 0.07}, "threshold_shift_V": 0.084, "largest_force_left_eV_per_angstrom": 0.104, "dopants": {"La": {"effective_coordination_number": 5.2, "oxygen_bond_angstrom": 2.421, "share_of_its_oxygens_on_Si": 0.74, "share_of_its_oxygens_on_Hf": 0.21}, "Ra": {"effective_coordination_number": 6.19, "oxygen_bond_angstrom": 2.816, "share_of_its_oxygens_on_Si": 0.47, "share_of_its_oxygens_on_Hf": 0.47}}, "Si_O_Si_bridges": 44, "oxygens_on_one_Si": 10, "O_O_bonds": 0}, "structure_from_the_learned_potentials": {"cell_angstrom": [10.5, 10.5, 30.0], "elements": "O O O O O O Si O O O O Si O Si O O O O O O Si Si O O O Si O O Si Si O O Si O O O Si Si O O O Si O Si O Si O O O O O Si Si Si O O Si Si O Si O Si O Si O O O Si O O O Si O Hf Hf O O Hf O Hf Hf O O Hf O O Hf O O O O O Hf Hf Hf O O O O O O Hf O Hf O O O Hf O Hf O Hf Hf Hf O O Hf O O O O O O Hf O O O O O O O O Hf O O O Hf Hf O O Hf Hf O O La O Ra O La O La O Ra O O Ra O O Ra La O O", "tags": "011100101001001010101011100101000010110010110100011001110010010011011101122211221122222221111111222122221222111221111121211112221121122121222111111111111111111111", "positions_angstrom": [[5.513, 0.102, 5.627], [10.098, 0.852, 10.171], [8.318, 8.369, 11.512], [6.078, 7.2, 10.633], [1.048, 9.253, 6.391], [4.401, 6.578, 8.516], [4.306, 3.679, 9.687], [0.268, 1.223, 5.586], [1.925, 8.618, 17.341], [9.171, 1.807, 7.572], [7.974, 6.078, 5.458], [4.934, 3.905, 11.97], [6.774, 4.021, 6.436], [9.333, 6.546, 8.2], [5.831, 8.85, 12.668], [2.059, 8.61, 8.705], [0.518, 0.403, 12.704], [5.366, 3.629, 8.518], [0.263, 8.738, 10.482], [2.837, 3.448, 9.078], [5.043, 7.755, 9.471], [8.251, 4.642, 6.237], [4.285, 4.905, 10.821], [10.267, 6.781, 12.124], [7.141, 6.682, 13.157], [6.03, 10.327, 8.641], [4.247, 4.987, 6.474], [6.277, 0.171, 10.171], [10.263, 1.562, 8.725], [2.085, 8.729, 10.337], [8.074, 7.434, 7.645], [4.642, 2.486, 6.219], [9.298, 1.867, 5.952], [9.106, 3.44, 5.515], [9.995, 6.733, 14.934], [2.879, 0.58, 6.126], [4.67, 2.764, 14.46], [0.657, 5.435, 12.41], [4.71, 0.629, 8.101], [7.489, 8.835, 5.531], [5.288, 5.996, 14.734], [4.408, 0.924, 6.511], [2.161, 7.841, 11.702], [9.575, 5.168, 14.768], [7.22, 0.104, 7.588], [6.516, 5.157, 14.063], [5.75, 8.758, 8.404], [9.016, 5.047, 7.626], [2.831, 7.26, 6.57], [1.152, 4.765, 10.99], [1.62, 2.26, 11.193], [1.318, 0.357, 6.507], [1.547, 7.996, 7.297], [1.464, 3.451, 10.075], [1.859, 5.704, 13.432], [0.242, 3.097, 9.11], [7.268, 7.373, 6.212], [4.265, 6.544, 6.894], [6.053, 3.559, 14.804], [5.257, 3.793, 6.905], [1.049, 0.831, 8.044], [9.653, 7.668, 10.898], [5.643, 7.14, 6.251], [7.098, 10.354, 5.976], [4.868, 2.634, 10.894], [3.943, 8.613, 10.319], [0.276, 7.023, 7.58], [0.882, 0.764, 11.2], [9.302, 6.565, 9.787], [2.188, 10.359, 10.735], [8.124, 0.929, 5.314], [6.856, 7.776, 11.987], [3.99, 10.045, 18.92], [0.468, 1.851, 24.255], [0.469, 7.106, 24.253], [5.721, 3.004, 24.677], [6.318, 4.465, 12.514], [5.791, 8.888, 18.888], [9.222, 8.255, 24.678], [9.219, 9.691, 23.149], [0.42, 0.839, 20.487], [9.264, 9.969, 21.052], [2.213, 8.253, 24.679], [7.468, 7.107, 24.258], [7.468, 0.602, 22.669], [3.968, 0.601, 22.667], [2.219, 4.44, 23.157], [5.719, 8.255, 24.686], [9.219, 5.813, 24.627], [7.834, 4.591, 18.852], [2.328, 7.196, 20.896], [9.185, 7.1, 20.825], [0.257, 9.679, 16.893], [2.425, 8.613, 19.394], [7.362, 0.767, 20.621], [3.707, 2.216, 18.811], [7.472, 3.328, 22.862], [3.968, 5.853, 22.671], [0.472, 5.844, 22.674], [9.195, 8.252, 17.466], [0.47, 3.318, 22.864], [3.968, 7.104, 24.258], [5.716, 0.564, 24.623], [2.217, 9.688, 23.148], [3.435, 4.947, 18.764], [0.468, 8.568, 22.855], [2.221, 5.811, 24.628], [5.72, 4.444, 23.152], [0.535, 7.749, 19.328], [4.056, 0.95, 20.431], [9.325, 4.616, 21.01], [5.718, 9.692, 23.154], [9.222, 4.442, 23.156], [7.574, 5.824, 20.51], [4.238, 7.507, 19.269], [0.562, 2.315, 18.891], [2.217, 3.362, 19.409], [6.015, 8.78, 16.957], [2.216, 3.0, 24.685], [5.687, 9.914, 20.966], [3.969, 3.326, 22.867], [9.028, 1.973, 20.367], [2.229, 4.659, 21.038], [3.872, 5.915, 20.506], [5.709, 5.086, 20.904], [9.217, 0.561, 24.622], [3.969, 8.575, 22.869], [0.468, 0.594, 22.67], [5.834, 1.961, 20.331], [0.014, 10.226, 18.831], [7.467, 5.854, 22.674], [0.563, 4.898, 19.012], [9.094, 8.616, 19.44], [9.219, 3.003, 24.682], [5.717, 5.813, 24.626], [7.94, 5.152, 14.947], [7.469, 1.858, 24.251], [0.537, 6.205, 20.622], [7.468, 8.575, 22.867], [2.217, 0.559, 24.62], [3.968, 1.854, 24.253], [9.498, 3.611, 19.295], [2.082, 9.958, 20.854], [7.127, 7.449, 19.442], [4.665, 0.173, 11.662], [10.035, 4.553, 13.265], [5.516, 3.759, 17.625], [2.21, 1.948, 20.861], [0.676, 8.67, 13.559], [4.82, 1.278, 13.813], [3.884, 6.993, 13.021], [9.618, 9.451, 15.195], [3.877, 10.21, 16.006], [1.342, 0.505, 15.994], [3.939, 3.642, 13.208], [1.188, 2.434, 14.415], [3.679, 2.786, 15.718], [2.786, 8.37, 14.417], [1.823, 6.046, 16.502], [7.899, 7.97, 15.615], [10.353, 4.27, 15.851], [7.52, 10.066, 19.03]]}, "structure_after_r2SCAN": {"cell_angstrom": [10.5, 10.5, 30.0], "elements": "O O O O O O Si O O O O Si O Si O O O O O O Si Si O O O Si O O Si Si O O Si O O O Si Si O O O Si O Si O Si O O O O O Si Si Si O O Si Si O Si O Si O Si O O O Si O O O Si O Hf Hf O O Hf O Hf Hf O O Hf O O Hf O O O O O Hf Hf Hf O O O O O O Hf O Hf O O O Hf O Hf O Hf Hf Hf O O Hf O O O O O O Hf O O O O O O O O Hf O O O Hf Hf O O Hf Hf O O La O Ra O La O La O Ra O O Ra O O Ra La O O", "tags": "011100101001001010101011100101000010110010110100011001110010010011011101122211221122222221111111222122221222111221111121211112221121122121222111111111111111111111", "positions_angstrom": [[5.513, 0.102, 5.627], [10.092, 0.806, 10.146], [8.355, 8.285, 11.517], [6.112, 7.144, 10.582], [1.048, 9.253, 6.391], [4.401, 6.578, 8.516], [4.308, 3.641, 9.686], [0.268, 1.223, 5.586], [1.992, 8.152, 17.291], [9.171, 1.807, 7.572], [7.974, 6.078, 5.458], [4.965, 3.788, 11.958], [6.774, 4.021, 6.436], [9.333, 6.546, 8.2], [5.879, 8.77, 12.618], [2.059, 8.61, 8.705], [0.489, 0.268, 12.653], [5.366, 3.629, 8.518], [0.278, 8.656, 10.48], [2.837, 3.448, 9.078], [5.063, 7.74, 9.463], [8.251, 4.642, 6.237], [4.358, 4.848, 10.836], [10.282, 6.672, 12.161], [7.109, 6.541, 13.076], [6.03, 10.327, 8.641], [4.247, 4.987, 6.474], [6.283, 0.156, 10.168], [10.263, 1.562, 8.725], [2.07, 8.684, 10.34], [8.074, 7.434, 7.645], [4.642, 2.486, 6.219], [9.298, 1.867, 5.952], [9.106, 3.44, 5.515], [10.142, 6.464, 15.042], [2.879, 0.58, 6.126], [4.566, 2.694, 14.46], [0.69, 5.331, 12.452], [4.71, 0.629, 8.101], [7.489, 8.835, 5.531], [5.298, 5.823, 14.677], [4.408, 0.924, 6.511], [2.168, 7.775, 11.687], [9.635, 4.94, 14.844], [7.22, 0.104, 7.588], [6.512, 4.93, 14.064], [5.75, 8.758, 8.404], [9.016, 5.047, 7.626], [2.831, 7.26, 6.57], [1.171, 4.722, 10.997], [1.594, 2.199, 11.192], [1.318, 0.357, 6.507], [1.547, 7.996, 7.297], [1.468, 3.412, 10.091], [1.941, 5.614, 13.402], [0.241, 3.085, 9.119], [7.268, 7.373, 6.212], [4.265, 6.544, 6.894], [6.011, 3.379, 14.829], [5.257, 3.793, 6.905], [1.049, 0.831, 8.044], [9.694, 7.574, 10.932], [5.643, 7.14, 6.251], [7.098, 10.354, 5.976], [4.835, 2.55, 10.861], [3.962, 8.56, 10.334], [0.276, 7.023, 7.58], [0.875, 0.696, 11.175], [9.32, 6.512, 9.786], [2.195, 10.309, 10.724], [8.124, 0.929, 5.314], [6.896, 7.684, 11.952], [4.044, 9.674, 18.816], [0.528, 1.532, 24.124], [0.529, 6.787, 24.122], [5.781, 2.685, 24.545], [6.384, 4.231, 12.523], [5.836, 8.554, 18.799], [9.283, 7.936, 24.547], [9.28, 9.372, 23.018], [0.445, 0.528, 20.31], [9.316, 9.682, 20.935], [2.274, 7.934, 24.548], [7.528, 6.788, 24.127], [7.528, 0.282, 22.537], [4.028, 0.282, 22.535], [2.279, 4.121, 23.025], [5.779, 7.936, 24.554], [9.279, 5.494, 24.495], [7.891, 4.32, 18.706], [2.397, 6.816, 20.749], [9.216, 6.742, 20.744], [0.252, 9.122, 16.829], [2.505, 8.238, 19.278], [7.409, 0.482, 20.489], [3.676, 1.783, 18.666], [7.532, 3.009, 22.73], [4.029, 5.534, 22.54], [0.532, 5.525, 22.542], [9.164, 7.857, 17.449], [0.53, 2.999, 22.733], [4.028, 6.785, 24.126], [5.776, 0.244, 24.492], [2.278, 9.37, 23.017], [3.568, 4.55, 18.658], [0.529, 8.249, 22.724], [2.282, 5.492, 24.496], [5.78, 4.125, 23.021], [0.547, 7.534, 19.357], [4.054, 0.595, 20.294], [9.397, 4.26, 20.854], [5.778, 9.373, 23.023], [9.283, 4.123, 23.024], [7.631, 5.47, 20.38], [4.34, 7.153, 19.211], [0.621, 1.998, 18.744], [2.27, 3.034, 19.276], [6.018, 8.463, 16.885], [2.277, 2.681, 24.553], [5.746, 9.607, 20.871], [4.029, 3.008, 22.736], [9.058, 1.675, 20.147], [2.306, 4.307, 20.924], [3.954, 5.54, 20.366], [5.781, 4.71, 20.805], [9.278, 0.242, 24.491], [4.03, 8.256, 22.738], [0.528, 0.275, 22.539], [5.853, 1.62, 20.143], [0.031, 9.94, 18.65], [7.528, 5.535, 22.543], [0.654, 4.603, 18.895], [9.09, 8.277, 19.38], [9.279, 2.684, 24.55], [5.777, 5.494, 24.495], [7.968, 5.002, 14.873], [7.529, 1.538, 24.12], [0.58, 5.884, 20.494], [7.528, 8.256, 22.736], [2.278, 0.24, 24.489], [4.028, 1.534, 24.121], [9.577, 3.342, 19.063], [2.157, 9.644, 20.715], [7.162, 7.143, 19.416], [4.697, 0.101, 11.698], [10.142, 4.384, 13.323], [5.643, 3.22, 17.644], [2.23, 1.636, 20.748], [0.793, 8.594, 13.628], [4.664, 1.19, 13.856], [3.976, 6.887, 12.861], [9.483, 9.104, 15.177], [3.879, 10.007, 15.991], [1.278, -0.198, 15.639], [3.939, 3.58, 13.177], [1.078, 2.138, 14.471], [3.547, 2.803, 15.695], [2.952, 8.182, 14.328], [2.314, 5.649, 16.137], [7.844, 7.641, 15.517], [10.236, 3.931, 15.938], [7.55, 9.768, 18.923]]}, "run_times": ["melt and quench of 2 cells with the learned potential PET-MAD, 64 runs (162 atoms): 2,928 to 5,736 s each on 4 vCPUs (AMD EPYC, Intel Xeon).", "r²SCAN relaxation, 128 runs (162 atoms): 255 to 2,929 s each on 16 vCPUs (AMD EPYC, Intel Xeon).", "HSE06 single point, 4 runs (162 atoms): 498 to 577 s each on 16 vCPUs (AMD EPYC)."]}